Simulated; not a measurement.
{"formula": "Li2BaGeTe4", "space_group": "I-42m", "property": "relaxed structure and formation energy", "method": {"name": "r²SCAN+rVV10", "program": "dft"}, "notes": ["A learned potential took the relaxation's first steps, and DFT finished it. No distortion of lower symmetry was looked for, except any that an order of spins or orbitals brings, so the crystal may be unstable against one.", "The values with spin–orbit coupling rest on a further run, with no atom moved. All the others leave it out.", "The hull is built from a list of measured and predicted phases of these elements, in the same method. Most of those were relaxed by a learned potential and then loosely by DFT, which in a few left the potential's cell as it was.", "The formation energy is relative to bcc Li, bcc Ba, diamond Ge and trigonal Te.", "Our list of phases has no other structure of this formula, so none was compared."], "caution": "Some of these results are doubtful; see the notes after them.", "values": {"formation_energy_eV_per_atom": -1.019, "energy_above_hull_meV_per_atom": 0, "cohesive_energy_eV_per_atom": 3.46, "band_gap_eV": 0.45, "gap_is_direct": true, "least_direct_gap_eV": 0.45, "density_g_per_cm3": 4.81, "volume_Å3_per_atom": 31.68, "magnetic_order": "none", "formation_energy_with_spin_orbit_eV_per_atom": -1.015, "band_gap_with_spin_orbit_eV": 0.47, "least_direct_gap_with_spin_orbit_eV": 0.47, "dimensions_of_bonding": 3, "is_polar": false, "nearest_neighbours_Å": {"Ge–Te": 2.58, "Li–Te": 2.83, "Ba–Te": 3.56}, "neighbours": {"Li": "4 Te at 2.83 Å [LiTe₄, with angles of 94 and 150°]", "Ba": "8 Te (4 at 3.56 and 4 at 3.63 Å) [BaTe₈ triangular dodecahedron]", "Ge": "4 Te at 2.58 Å [GeTe₄ tetrahedron]", "Te": "1 Ge at 2.58 Å, 2 Li at 2.83 Å and 2 Ba at 3.56 and 3.63 Å"}, "lowest_mixture_of_other_formulas": [{"formula": "Ba2Ge2Te5", "space_group": "Pna2_1", "share_of_atoms": 0.562, "formation_energy_eV_per_atom": -1.027, "structure_is_from": "the Materials Project"}, {"formula": "Li2Te", "space_group": "Fm-3m", "share_of_atoms": 0.375, "formation_energy_eV_per_atom": -1.178, "structure_is_from": "the Materials Project"}, {"formula": "Te", "share_of_atoms": 0.062}], "energy_above_that_mixture_meV_per_atom": 0}, "structure": {"cell": {"a": 7.581, "c": 8.82}, "sites": [["Li", "4d", 0, 0.5, 0.25], ["Ba", "2a", 0, 0, 0], ["Ge", "2b", 0, 0, 0.5], ["Te", "8i", 0.1981, 0.1981, 0.3332]], "relaxed_in": "r²SCAN+rVV10", "before_relaxation": {"source": "a calculated one, made by putting other elements into a structure from the Materials Project or the Crystallography Open Database and relaxing it with the learned potential PET-OMat", "space_group": "I-42m", "cell": {"a": 7.632, "c": 9.017}, "sites": [["Li", "4d", 0, 0.5, 0.25], ["Ba", "2a", 0, 0, 0], ["Ge", "2b", 0, 0, 0.5], ["Te", "8i", 0.1978, 0.1978, 0.3314]]}}, "notes_on_the_results": {"notes": ["With a gap as narrow as this crystal's, r²SCAN+rVV10 can put the wrong valley lowest, as it does in Ge.", "Through its 4 Te, Li shares edges with 4 Ba, and corners with 4 Li (Li–Te–Li 142°) and 4 Ge. Through its 8 Te, Ba shares edges with 8 Li and 2 Ge, and corners with 8 Ba and 4 Ge. Through its 4 Te, Ge shares edges with 2 Ba, and corners with 8 Li and 4 Ba.", "No moments survive from a start with parallel spins.", "The band gap is direct, at the zone-boundary point k = (0, 0, 1). Here k is in the reciprocal axes of the conventional cell.", "In r²SCAN+rVV10, a gap as narrow as this crystal's is often half the real one, or less."], "on_the_method": {"known_error": "On compounds with a large volume per atom in our tests, it missed measured formation enthalpies by 0.06 eV per atom and volumes by 1.7% on average. Its competing phases and elements may have used any of our builds. Put on one zero, their energies agreed within 0.13 meV per atom in nine of ten, but about one magnetic run in fifty ended in another state."}}, "run_times": {"relaxation_and_ground_state": ["The learned potential PET-MAD, first guess at the structure, which DFT may not use (8 atoms): 13 s on 4 vCPUs (Intel Xeon).", "r²SCAN+rVV10 single point, 3 runs (8 atoms): from 6 s (75 k-points) to 18 s (45 k-points, spin-polarised) on 4 vCPUs, summing to 37 s.", "r²SCAN+rVV10 relaxation (8 atoms, 72 k-points, 5 steps): 25 s on 4 vCPUs (Intel Xeon).", "r²SCAN+rVV10 single point with band energies, 2 runs (8 atoms, 5×5×5 k-mesh): 10 s (bands at 3 k-points) and 20 s (bands at 61 k-points) on 4 vCPUs (Intel Xeon).", "r²SCAN+rVV10+SOC single point with band energies (8 atoms, 75 k-points, bands at 6 k-points): 6 s on 16 vCPUs (AMD EPYC).", "Together these used 8.6 vCPU-minutes."]}}